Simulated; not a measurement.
{"formula": "MgZnSi2O6", "space_group": "Pbca", "property": "orbital make-up of the electronic states", "method": {"name": "r²SCAN, with Löwdin's projections of the states", "program": "our DFT code", "known_error": "In our tests on 61 crystals, our DFT code and VASP agreed within 0.05 eV on a centre and 1 point on a share nine times in ten, but another choice of orbitals often changes a share by 10 to 60% of itself, and typically moves a centre by 0.1 eV, or by 0.3 for an early metal's d and 0.7 for a metal's p."}, "notes": ["Our DFT code projects the states on free atoms' orbitals, made orthogonal by Löwdin's method, and our own script averages over energy, so counts and shares are approximate.", "A shell's centre is the mean energy of the middle 80% of its filled states, over all its element's atoms, and its marks are the means around their 10% and 90% points. Its count includes its share of the bonds, so a formally empty shell has one too.", "What a shell has below the lowest energy that is counted, as in the 2s bands of N, O and F, is left out, so its count can be short.", "In our tests against measurement (in arXiv:1505.05245 and arXiv:2007.11150), r²SCAN put the d states of Zn and Cd 1.6 to 3.2 eV too high.", "Energies are from the valence-band top, and states are counted down to −12 eV, or −17 for Zn 3d. A shell may have gaps between its marks, so its centre is a mean and needn't be a level. Weight in a distant band can pull a mark far out, and the centre too.", "The shares of the highest filled and the lowest empty state are means over any states that are degenerate with them. Those within 0.3 eV can differ, since a flatter band nearby can outweigh that state.", "The remaining notes are on the crystal's structure and ground state.", "The gap in r²SCAN is typically 20 to 30% too narrow, by our tests."], "caution": "Some of these results are doubtful; see the notes after them.", "values": {"filled_shells": {"Zn 3d": {"electrons_per_atom": 9.9, "centre_eV": -4.06, "lower_mark_eV": -5.2, "upper_mark_eV": -1.9}, "Si 3p": {"electrons_per_atom": 0.9, "centre_eV": -4.5, "lower_mark_eV": -6.7, "upper_mark_eV": -1.9}, "O 2p": {"electrons_per_atom": 5.3, "centre_eV": -2.73, "lower_mark_eV": -6.0, "upper_mark_eV": -0.6}}, "shares_within_0.3_eV_of_the_valence_band_top_percent": {"O 2p": 81, "Zn 3d": 15, "Si 3p": 1, "the rest": 3}, "shares_within_0.3_eV_of_the_conduction_band_bottom_percent": {"O 2p": 7, "Si 3p": 1, "Zn 3d": 1, "the rest": 91}, "shares_of_the_highest_filled_state_percent": {"O 2p": 81, "Zn 3d": 16, "the rest": 3}, "shares_of_the_lowest_empty_state_percent": {"O 2p": 5, "Zn 3d": 1, "the rest": 94}}, "structure": {"cell": {"a": 5.269, "b": 18.148, "c": 9.032}, "sites": [["Mg", "8c", 0.1024, 0.1247, 0.1504], ["Zn", "8c", 0.1054, 0.1251, 0.4933], ["Si", "8c", 0.0797, 0.7251, 0.6624], ["Si", "8c", 0.2221, 0.027, 0.8347], ["O", "8c", 0.0755, 0.6856, 0.1673], ["O", "8c", 0.0907, 0.6879, 0.5007], ["O", "8c", 0.0679, 0.5523, 0.7097], ["O", "8c", 0.1598, 0.1948, 0.7412], ["O", "8c", 0.2021, 0.5677, 0.9868], ["O", "8c", 0.2206, 0.5628, 0.3356]], "relaxed_in": "r²SCAN", "starting_structure": "a calculated one from the Open Quantum Materials Database"}, "ground_state": {"method": "r²SCAN", "program": "our DFT code", "energy_above_hull_meV_per_atom": 6, "magnetic_order": "none"}, "notes_on_the_results": {"notes": ["The rest of the states lies in shells that aren't named, such as most elements' outer s, or in no orbital, as between the atoms. At the conduction-band bottom it is so large that the named shells are a poor description. Most metals' empty p shells aren't projected on, so their neighbours' counts and shares take in part of that weight."]}, "run_times": {"this_property": ["Our DFT code, r²SCAN single point with density of states (80 atoms, 45 k-points, 198-point k-mesh for the density of states): 3.9 min on 16 vCPUs (Intel Xeon)."]}}